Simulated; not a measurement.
{"material": "La(111) on V-ended V₂AlC(0001) (211 MAX structure)", "family": "metal films on ceramics with which they would react", "design": {"metal": "La(111)", "substrate": "V2AlC(0001):V"}, "interface": "La(111) on V-ended V₂AlC(0001) (211 MAX structure)", "metal_structure": "fcc", "model": "A clean film on a clean face, at 0 K. It is strained to a common cell with at least six of its atoms to a layer, and never to a smaller one or a multiple of that, even where the two lattices match, so it usually meets the face at many different sites. The work of adhesion is the work to part them, or twice the metal's surface energy if that is less. The contact angle follows from it by the Young–Dupré equation.", "method": "r²SCAN+rVV10 with PAW at 450 eV, in the DFT code. The learned potential PET-MAD searched for the face's reconstruction and the film's placing, and DFT relaxed the lowest that it found, with the ceramic's lower half held and the film's outer layers rigid. There is no dipole correction. Each material's crystal and surface energy, and an insulator's band edges, were calculated once beforehand, and aren't among this design's timed runs.", "check_against_measurements": {"summary": "This method failed its check. On 45 pairs that would react, changes in the work of adhesion were 1.3 J/m² from those of liquid drops, mostly read at second hand, where 0.45 was allowed and predicting none gives 0.94. Under half of the large changes had the right sign. The drops' works were divided by 0.78, for temperature. A real drop lies on the products of its reaction, while this film lies on the unreacted crystal. The angle was not scored, and the height and any barrier are unchecked.", "properties": {}}, "warnings": ["This face's ending names its highest atoms, or an ionic crystal's highest cation, which needn't make up its whole outer plane."], "work_of_adhesion_J_per_m2": 1.7, "work_to_part_J_per_m2": 2.91, "work_to_part_before_sides_relax_J_per_m2": 2.99, "work_to_part_by_PET_MAD_J_per_m2": 2.96, "given_back_as_sides_relax_J_per_m2": {"film": 0.04, "ceramic": 0.05}, "contact_angle_degrees": 0, "metal_surface_energy_J_per_m2": 0.85, "ceramic_surface_energy_mean_of_both_faces_J_per_m2": 2.72, "first_layer_above_highest_ceramic_atom_angstrom": 2.64, "first_layer_to_nearest_ceramic_atom": {"La–Al": {"least_angstrom": 7.08, "mean_angstrom": 7.14, "film_atoms": 7, "film_atoms_near_the_least": 7, "near_means_within_angstrom": 0.35}, "La–V": {"least_angstrom": 2.76, "mean_angstrom": 2.87, "film_atoms": 7, "film_atoms_near_the_least": 7, "near_means_within_angstrom": 0.35}, "La–C": {"least_angstrom": 3.8, "mean_angstrom": 3.93, "film_atoms": 7, "film_atoms_near_the_least": 7, "near_means_within_angstrom": 0.35}}, "in_the_top_angstrom_of_a_cell_of_the_bare_face": "1 V", "area_angstrom2": 86.2, "film_principal_strains": [0.0195, 0.0195], "angle_as_laid_between_film_shortest_in_plane_bond_and_face_shortest_repeat_degrees": 10.9, "k_mesh": [3, 3, 1], "crystals": ["V₂AlC is indexed in P63/mmc, with a = 2.880 Å, c = 13.098 Å, as DFT relaxed it. It started from the Materials Project's entry mp-1025497, which PET-MAD relaxed first."], "structure_relaxed_by_PET_MAD": {"cell_angstrom": [[-8.64, -4.988, 0.0], [0.0, -9.977, 0.0], [0.0, 0.0, 33.489]], "elements": ["Al", "Al", "Al", "Al", "Al", "Al", "Al", "Al", "Al", "Al", "Al", "Al", "V", "V", "V", "V", "V", "V", "V", "V", "V", "V", "V", "V", "C", "C", "C", "C", "C", "C", "C", "C", "C", "C", "C", "C", "V", "V", "V", "V", "V", "V", "V", "V", "V", "V", "V", "V", "Al", "Al", "Al", "Al", "Al", "Al", "Al", "Al", "Al", "Al", "Al", "Al", "V", "V", "V", "V", "V", "V", "V", "V", "V", "V", "V", "V", "C", "C", "C", "C", "C", "C", "C", "C", "C", "C", "C", "C", "V", "V", "V", "V", "V", "V", "V", "V", "V", "V", "V", "V", "La", "La", "La", "La", "La", "La", "La", "La", "La", "La", "La", "La", "La", "La", "La", "La", "La", "La", "La", "La", "La", "La", "La", "La", "La", "La", "La", "La"], "positions_angstrom": [[-7.199, -10.809, 5.5], [-5.759, -8.315, 5.5], [-7.199, -5.821, 5.5], [-2.879, -8.315, 5.5], [-4.319, -5.821, 5.5], [-5.759, -3.327, 5.5], [-1.439, -5.821, 5.5], [-2.879, -3.327, 5.5], [-4.319, -10.809, 5.5], [-8.639, -8.315, 5.5], [-1.439, -0.832, 5.5], [-8.639, -13.303, 5.5], [-5.76, -11.639, 7.651], [-4.32, -9.145, 7.651], [-5.76, -6.651, 7.651], [-1.44, -9.145, 7.651], [-2.88, -6.651, 7.651], [-4.32, -4.157, 7.651], [-0.0, -6.651, 7.651], [-1.44, -4.157, 7.651], [-2.88, -11.639, 7.651], [-7.2, -9.145, 7.651], [-0.0, -1.663, 7.651], [-7.2, -14.133, 7.651], [-7.2, -12.471, 8.779], [-5.76, -9.977, 8.779], [-7.2, -7.482, 8.779], [-2.88, -9.977, 8.779], [-4.32, -7.482, 8.779], [-5.76, -4.988, 8.779], [-1.44, -7.482, 8.779], [-2.88, -4.988, 8.779], [-4.32, -2.494, 8.779], [-0.0, -4.988, 8.779], [-1.44, -2.494, 8.779], [-0.0, -0.0, 8.779], [-7.2, -10.808, 9.905], [-5.76, -8.314, 9.905], [-7.2, -5.82, 9.905], [-2.88, -8.314, 9.905], [-4.32, -5.82, 9.905], [-5.76, -3.326, 9.905], [-1.44, -5.82, 9.905], [-2.88, -3.326, 9.905], [-4.32, -10.808, 9.905], [0.0, -3.326, 9.905], [-1.44, -0.831, 9.905], [0.0, -8.314, 9.905], [-5.77, -11.65, 12.072], [-4.32, -9.149, 12.064], [-5.764, -6.644, 12.071], [-1.428, -9.154, 12.073], [-2.877, -6.643, 12.072], [-4.32, -4.15, 12.077], [-0.01, -6.661, 12.08], [-1.44, -4.162, 12.081], [-2.87, -1.676, 12.072], [-7.214, -9.155, 12.072], [0.007, -1.674, 12.079], [-7.202, -4.161, 12.081], [-7.226, -10.835, 14.258], [-5.791, -8.314, 14.215], [-7.208, -5.82, 14.273], [-2.848, -8.306, 14.218], [-4.319, -5.799, 14.252], [-5.766, -3.344, 14.268], [-1.433, -5.821, 14.282], [-2.868, -3.346, 14.28], [-4.313, -10.849, 14.216], [-0.012, -3.338, 14.283], [-1.41, -0.856, 14.257], [0.012, -8.326, 14.277], [-7.191, -12.475, 15.418], [-5.76, -9.999, 15.318], [-7.22, -7.504, 15.397], [-2.863, -9.983, 15.32], [-4.328, -7.483, 15.313], [-5.76, -5.008, 15.408], [-1.438, -7.472, 15.4], [-2.879, -4.997, 15.422], [-4.299, -2.519, 15.39], [-0.0, -4.999, 15.427], [-1.436, -2.508, 15.426], [-0.006, -0.011, 15.421], [-5.7, -11.627, 16.473], [-4.315, -9.151, 16.354], [-5.764, -6.72, 16.467], [-1.479, -9.127, 16.482], [-2.942, -6.679, 16.484], [-4.332, -4.171, 16.535], [0.002, -6.666, 16.546], [-1.438, -4.177, 16.549], [-2.869, -1.616, 16.482], [-7.148, -9.197, 16.488], [0.004, -1.673, 16.546], [-7.196, -4.165, 16.525], [-10.53, -11.313, 19.169], [-8.105, -8.541, 19.179], [-14.33, -10.706, 19.163], [-11.634, -7.868, 19.125], [-9.272, -14.922, 19.245], [-15.352, -17.103, 19.162], [-12.989, -14.23, 18.944], [-11.719, -12.752, 21.829], [-9.281, -9.934, 22.256], [-6.817, -7.104, 21.831], [-13.007, -9.256, 22.218], [-10.562, -16.344, 21.883], [-8.107, -13.543, 22.049], [-14.273, -15.66, 22.091], [-13.35, -11.671, 24.969], [-10.882, -8.821, 24.969], [-8.413, -5.97, 24.969], [-5.945, -3.12, 24.969], [-12.116, -15.234, 24.969], [-9.648, -12.384, 24.969], [-7.179, -9.534, 24.969], [-9.236, -10.246, 27.989], [-6.768, -7.396, 27.989], [-12.939, -9.534, 27.989], [-10.47, -6.683, 27.989], [-8.002, -13.809, 27.989], [-14.173, -15.947, 27.989], [-11.704, -13.097, 27.989]]}, "structure_relaxed_by_DFT": {"cell_angstrom": [[-8.64, -4.988, 0.0], [0.0, -9.977, 0.0], [0.0, 0.0, 33.489]], "elements": ["Al", "Al", "Al", "Al", "Al", "Al", "Al", "Al", "Al", "Al", "Al", "Al", "V", "V", "V", "V", "V", "V", "V", "V", "V", "V", "V", "V", "C", "C", "C", "C", "C", "C", "C", "C", "C", "C", "C", "C", "V", "V", "V", "V", "V", "V", "V", "V", "V", "V", "V", "V", "Al", "Al", "Al", "Al", "Al", "Al", "Al", "Al", "Al", "Al", "Al", "Al", "V", "V", "V", "V", "V", "V", "V", "V", "V", "V", "V", "V", "C", "C", "C", "C", "C", "C", "C", "C", "C", "C", "C", "C", "V", "V", "V", "V", "V", "V", "V", "V", "V", "V", "V", "V", "La", "La", "La", "La", "La", "La", "La", "La", "La", "La", "La", "La", "La", "La", "La", "La", "La", "La", "La", "La", "La", "La", "La", "La", "La", "La", "La", "La"], "positions_angstrom": [[-7.199, -10.809, 5.5], [-5.759, -8.315, 5.5], [-7.199, -5.821, 5.5], [-2.879, -8.315, 5.5], [-4.319, -5.821, 5.5], [-5.759, -3.327, 5.5], [-1.439, -5.821, 5.5], [-2.879, -3.327, 5.5], [-4.319, -10.809, 5.5], [-8.639, -8.315, 5.5], [-1.439, -0.832, 5.5], [-8.639, -13.303, 5.5], [-5.76, -11.639, 7.651], [-4.32, -9.145, 7.651], [-5.76, -6.651, 7.651], [-1.44, -9.145, 7.651], [-2.88, -6.651, 7.651], [-4.32, -4.157, 7.651], [-0.0, -6.651, 7.651], [-1.44, -4.157, 7.651], [-2.88, -11.639, 7.651], [-7.2, -9.145, 7.651], [-0.0, -1.663, 7.651], [-7.2, -14.133, 7.651], [-7.2, -12.471, 8.779], [-5.76, -9.977, 8.779], [-7.2, -7.482, 8.779], [-2.88, -9.977, 8.779], [-4.32, -7.482, 8.779], [-5.76, -4.988, 8.779], [-1.44, -7.482, 8.779], [-2.88, -4.988, 8.779], [-4.32, -2.494, 8.779], [-0.0, -4.988, 8.779], [-1.44, -2.494, 8.779], [-0.0, -0.0, 8.779], [-7.2, -10.808, 9.905], [-5.76, -8.314, 9.905], [-7.2, -5.82, 9.905], [-2.88, -8.314, 9.905], [-4.32, -5.82, 9.905], [-5.76, -3.326, 9.905], [-1.44, -5.82, 9.905], [-2.88, -3.326, 9.905], [-4.32, -10.808, 9.905], [0.0, -3.326, 9.905], [-1.44, -0.831, 9.905], [0.0, -8.314, 9.905], [-5.77, -11.642, 12.055], [-4.326, -9.145, 12.054], [-5.761, -6.65, 12.056], [-1.438, -9.148, 12.054], [-2.88, -6.643, 12.056], [-4.321, -4.153, 12.057], [-0.003, -6.65, 12.056], [-1.439, -4.153, 12.058], [-2.881, -1.666, 12.054], [-7.207, -9.148, 12.058], [0.005, -1.668, 12.057], [-7.199, -4.162, 12.055], [-7.212, -10.809, 14.224], [-5.779, -8.313, 14.214], [-7.198, -5.825, 14.223], [-2.882, -8.307, 14.198], [-4.33, -5.81, 14.217], [-5.767, -3.329, 14.215], [-1.437, -5.806, 14.22], [-2.879, -3.329, 14.22], [-4.328, -10.82, 14.203], [-0.003, -3.328, 14.232], [-1.431, -0.845, 14.208], [0.008, -8.311, 14.209], [-7.205, -12.463, 15.356], [-5.762, -9.982, 15.341], [-7.213, -7.49, 15.372], [-2.877, -9.98, 15.315], [-4.332, -7.487, 15.331], [-5.766, -4.992, 15.358], [-1.443, -7.471, 15.33], [-2.886, -4.987, 15.357], [-4.316, -2.503, 15.343], [-0.005, -4.98, 15.378], [-1.433, -2.5, 15.367], [-0.003, 0.0, 15.338], [-5.742, -11.642, 16.444], [-4.308, -9.158, 16.409], [-5.761, -6.673, 16.458], [-1.45, -9.13, 16.412], [-2.901, -6.665, 16.428], [-4.328, -4.154, 16.465], [-0.022, -6.651, 16.465], [-1.455, -4.161, 16.482], [-2.871, -1.648, 16.434], [-7.183, -9.16, 16.472], [-0.004, -1.64, 16.475], [-7.216, -4.154, 16.446], [-10.961, -11.072, 19.089], [-8.392, -8.382, 19.138], [-14.668, -10.497, 19.115], [-11.962, -7.424, 19.106], [-9.651, -14.52, 19.11], [-15.7, -16.818, 19.142], [-13.394, -13.951, 19.159], [-11.385, -13.166, 22.064], [-8.941, -10.271, 22.011], [-6.518, -7.41, 22.026], [-12.653, -9.616, 21.977], [-10.179, -16.686, 21.976], [-7.692, -13.809, 22.032], [-13.876, -15.994, 21.966], [-13.022, -11.758, 25.096], [-10.553, -8.908, 25.096], [-8.084, -6.057, 25.096], [-5.616, -3.207, 25.096], [-11.787, -15.321, 25.096], [-9.319, -12.47, 25.096], [-6.85, -9.62, 25.096], [-8.907, -10.333, 28.116], [-6.439, -7.482, 28.116], [-12.61, -9.62, 28.116], [-10.142, -6.77, 28.116], [-7.673, -13.896, 28.116], [-13.844, -16.034, 28.116], [-11.376, -13.183, 28.116]]}, "work_of_adhesion_is_capped": "The calculated work to part is larger than the metal's own work of cohesion, so the work of adhesion is the latter. The work to part is the interface's, and a margin of under about 0.1 J/m² doesn't settle which would break first.", "notes_on_the_results": {"warnings": ["By PET-MAD's energies of known phases, these two would react, by 0.06 eV an atom. This is their contact before any new phase has grown."]}, "run_times": ["search of a film's placings with PET-MAD (124 atoms): 65 s on 16 vCPUs (AMD EPYC).", "r²SCAN+rVV10 relaxation of a slab, 5 runs (28 to 124 atoms): 66 to 1,147 s each on 16 vCPUs (AMD EPYC, Intel Xeon)."]}